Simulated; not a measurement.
{"formula": "LiAg4F5", "space_group": "I4", "property": "spin–orbit splittings at the band edges", "method": {"name": "r²SCAN with spin–orbit coupling", "program": "dft", "known_error": "In our tests on 11 semiconductors with no atom heavier than tellurium, r²SCAN's split-off energies were typically 5% under the measured ones (in Carrier and Wei, arXiv:cond-mat/0403409), while its gaps are usually too narrow, and its spin splittings have had only one test against measurement (Sakano et al., arXiv:1205.3005)."}, "notes": ["The bands, and so the gap, were made self-consistent with spin–orbit coupling, with no atom moved.", "Coordinates of k are in the reciprocal axes of the conventional cell.", "The remaining notes are on the crystal's structure and ground state.", "r²SCAN puts Cu's and Ag's filled d levels too high, so such a compound's gap is typically 1 to 2 eV too narrow, and can close."], "values": {"r²SCAN_gap_without_the_coupling_eV": 0.64, "r²SCAN_gap_with_the_coupling_eV": 0.62, "valence_top_at": "zone-boundary point k = (0.5, 0, 0.5)", "conduction_bottom_at": "Γ", "valence_spin_splitting_meV": 0, "valence_spin_splitting_coefficient_α_eV_Å": "under 0.05", "conduction_spin_splitting_meV": 0, "conduction_spin_splitting_coefficient_α_eV_Å": "under 0.05"}, "structure": {"cell": {"a": 7.391, "c": 4.676}, "sites": [["Li", "2a", 0, 0, 0], ["Ag", "8c", 0.0498, 0.32, 0.5333], ["F", "2a", 0, 0, 0.5775], ["F", "8c", 0.1355, 0.2314, 0.0414]], "relaxed_in": "r²SCAN", "starting_structure": "a calculated one from the Alexandria database"}, "ground_state": {"method": "r²SCAN", "program": "dft", "energy_above_hull_meV_per_atom": 20, "magnetic_order": "none"}, "notes_on_the_results": {"notes": ["Without the coupling, neither edge is a threefold level that lies clear of the other bands, so no split-off energy is given.", "Spins at the valence edge: the band's two branches lie within 1 meV of each other. Near the zone-boundary point k = (0.5, 0, 0.5) they have no splitting that is linear in k, or one with a coefficient under 0.05 eV Å. The fit gives about 0.028, which is too small to be resolved here.", "Spins at the conduction edge: the band's two branches lie within 1 meV of each other. Near Γ they have no splitting that is linear in k, or one with a coefficient under 0.05 eV Å. The fit gives about 0.008, which is too small to be resolved here."]}, "run_times": {"this_property": ["r²SCAN+SOC single point with band energies (10 atoms, 108 k-points, with a search for the band edges over many further k-points): 11 s on 16 vCPUs (AMD EPYC)."]}}